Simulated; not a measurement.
{"formula": "Cu4AuSi", "space_group": "Imma", "property": "electric field gradients and quadrupole couplings", "method": {"name": "r²SCAN", "program": "dft", "known_error": "These runs use's own PAW data, which differ from the ground state's."}, "notes": ["The gradients are for atoms at rest. Vzz is the tensor's principal value of largest size. A coupling is the size of eQVzz/h, for the isotope's tabulated quadrupole moment Q (Stone, IAEA, INDC(NDS)-0833, 2021). A site's number counts its element's sites in the structure's order.", "Spin–orbit coupling is left out, which can move the gradients at and beside Au. In our tests it moved some heavy elements' by next to nothing, and Bi's in Bi₂Se₃ by over half."], "caution": "Some of these results are doubtful; see the notes after them.", "values": {"sites": {"Cu1": {"Vzz_1e21_V_per_m2": -3.02, "asymmetry": 0.03, "isotope": "63Cu", "quadrupole_coupling_size_MHz": 16.1, "highest_NQR_line_MHz": 8.04}, "Cu2": {"Vzz_1e21_V_per_m2": 0.91, "asymmetry": 0.08, "isotope": "63Cu", "quadrupole_coupling_size_MHz": 4.83, "highest_NQR_line_MHz": 2.42}, "Au": {"Vzz_1e21_V_per_m2": -8.12, "asymmetry": 0.14, "Vzz_axis": "along b (towards a neighbouring Cu)", "isotope": "197Au", "quadrupole_coupling_size_MHz": 107, "highest_NQR_line_MHz": 53.8}, "Si": {"Vzz_1e21_V_per_m2": -3.82, "asymmetry": 0.24}}}, "structure": {"cell": {"a": 4.363, "b": 15.892, "c": 4.433}, "sites": [["Cu", "8h", 0, 0.0784, 0.4695], ["Cu", "8h", 0, 0.155, 0.9656], ["Au", "4e", 0, 0.25, 0.4734], ["Si", "4a", 0, 0, 0]], "relaxed_in": "r²SCAN", "starting_structure": "a calculated one from the Alexandria database"}, "ground_state": {"method": "r²SCAN", "program": "dft", "energy_above_hull_meV_per_atom": 86, "magnetic_order": "none"}, "notes_on_the_results": {"notes": ["By Löwdin's projections in the DFT code, Au's d orbitals hold 9.75 electrons, and dxy + dx²−y² − (dxz + dyz)/2 − dz² is +0.02, with z along the axis of Vzz. These counts move charge from anions to cations, so they compare only between sites with like neighbours, and to about 0.03 electron. A positive imbalance makes Vzz more positive, but uneven p orbitals, which aren't counted, often outweigh it.", "The gradient at Au is less sure than the known error says. Those of linear gold(I) were 11 to 38% too small, and those of square-planar gold(III) up to 1.9 mm/s off, most of all where the measured one is near zero.", "At Cu1, Cu2 and Si, a coarser mesh of k-points may change the gradient by up to a quarter, or by 0.04 × 10²¹ V/m² where it is small."]}, "run_times": {"this_property": ["r²SCAN single point with electric field gradients (12 atoms, 1,200 k-points): 61 s on 4 vCPUs (Intel Xeon).", "r²SCAN single point with electric field gradients on a coarser k-mesh as a check (12 atoms, 576 k-points): 34 s on 4 vCPUs (Intel Xeon).", "r²SCAN single point (12 atoms, 576 k-points): 80 s on 4 vCPUs (Intel Xeon).", "Together these used 12 vCPU-minutes."]}}